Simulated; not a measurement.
{"material": "amorphous SiO₂/largely crystalline HfO₂ with an oxide layer of 75% Eu and 25% Pr", "family": "dipole layers between amorphous silica and largely crystalline hafnia", "design": {"dopant": "Eu", "codopant": "Pr", "share": 25}, "added_cations_1e14_per_cm2": {"Eu": 5.44, "Pr": 1.81}, "method": "Learned potentials made this structure. NEP89 quenched the two films, and PET-MAD relaxed them, and then, with every mass set to 25 u, melted the middle of the stack at 5000 K, held it at 3200 K for 4.5 ps, cooled it to 1400 K in 9 ps and then to 100 K, and relaxed it. r²SCAN in VASP at 420 eV (PAW, Γ point, dipole correction) then relaxed it for up to 12 steps, towards 0.12 eV/Å. Atoms tagged 0 stayed where the potentials put them, and those tagged 2 moved as one body. A threshold shift is the vacuum step of a blank, which is the same stack with a layer of HfO₂, less this stack's. The learned potential is poor for open 4f shells, so it melted Y in place of Eu, and only the DFT relaxation tells the two apart. There Eu is trivalent, with its 4f electrons held in the core, so their levels are left out of the gap. The learned potential is poor for open 4f shells, so it melted La in place of Pr, and only the DFT relaxation tells the two apart. There Pr is trivalent, with its 4f electrons held in the core, so their levels are left out of the gap. Our DFT code has no PAW file of Eu, Gd or Yb with 4f in the core, so VASP calculated these cells. The undoped ones are our DFT code's.", "check_against_measurements": "This method missed its check: for six elements, differences between mean shifts were 0.32 V off, where 0.25 was allowed and predicting no change gives 0.44. That supports a large change's direction, and not its size. The other quantities are unchecked. No measured shift was compared for Eu. No measured shift was compared for Pr.", "limits": "There is no silicon channel, gate metal or fixed charge, and the layer was put at the interface by hand. The potentials have no explicit long-range electrostatics. PET-MAD's energies favour large dipoles more than r²SCAN's do, so it probably exaggerates differences between layers. The slab's free faces can set its gap. The melt's height is fixed by an assumed volume for each oxide, which the added thickness mostly repeats.", "note": "This is one small glass. Its step scatters from glass to glass by 0.6 to 1.2 V, depending on the layer, so only the mean of many is a prediction. A state's shares are of its weight inside VASP's PAW spheres, and another division would give other shares.", "caution": "Some of these results are doubtful; see the notes after them.", "zero_of_the_shifts": "The blank only adds HfO₂ to HfO₂, which should shift nothing, yet its vacuum step lies 0.26 ± 0.05 V from that of the stack with no layer, for an unknown cause. So the zero of these shifts is unsure by about that much, and those from the blank were mostly more negative than the measured ones.", "threshold_shift_of_all_cells_V": {"mean": -0.383, "standard_error": 0.066, "cells": 128, "mean_from_the_stack_with_no_layer": -0.118}, "r2SCAN": {"vacuum_step_hafnia_less_silica_eV": 0.048, "slab_gap_eV": 3.803, "highest_filled_state_shares": {"Si": 0.0, "O": 0.93, "Hf": 0.06, "Pr": 0.0, "Eu": 0.0}, "lowest_empty_state_shares": {"Si": 0.05, "O": 0.21, "Hf": 0.26, "Pr": 0.32, "Eu": 0.16}, "threshold_shift_V": -1.466, "largest_force_left_eV_per_angstrom": 0.478, "dopants": {"Eu": {"effective_coordination_number": 4.84, "oxygen_bond_angstrom": 2.291, "share_of_its_oxygens_on_Si": 0.52, "share_of_its_oxygens_on_Hf": 0.56}, "Pr": {"effective_coordination_number": 6.39, "oxygen_bond_angstrom": 2.496, "share_of_its_oxygens_on_Si": 0.5, "share_of_its_oxygens_on_Hf": 0.57}}, "Si_O_Si_bridges": 40, "oxygens_on_one_Si": 16, "O_O_bonds": 0}, "structure_from_the_learned_potentials": {"cell_angstrom": [10.5, 10.5, 29.0], "elements": "Si O O Si Si Si Si O O Si Si O Si O O O O O O Si O O Si O O O O Si O Si O Si O O O O O O Si O O O Si O Si O Si Si O Si O Si Si O O Si O O O O O O O Si O Si O O O O O O O O O Hf Hf Hf O O O Hf O Hf O Hf O Hf Hf Hf O O O Hf O O Hf Hf O O Hf Hf O O O Hf O O Hf O O Hf O O O O O Hf Hf O O Hf O O Hf O O Hf Hf O O O O O O O O O O O Hf O O O O O Pr O Eu O O Eu Eu O O O O O Eu Pr O O Eu Eu", "tags": "00011000001101010111011001100101111101110100111110001101111001001010101012121222221222212211211211212121112211121121212211221222211121121121112211111111111111111111", "positions_angstrom": [[0.76, 0.581, 5.745], [4.452, 4.374, 7.911], [8.65, 3.185, 6.634], [2.768, 7.498, 14.919], [9.714, 5.358, 10.098], [4.683, 7.5, 6.445], [5.706, 1.906, 5.838], [0.191, 9.733, 6.452], [2.17, 0.05, 5.093], [8.631, 1.666, 6.045], [7.003, 6.298, 10.533], [4.22, 7.921, 10.376], [9.533, 9.768, 7.594], [1.794, 10.383, 16.219], [4.379, 6.017, 5.832], [0.124, 4.837, 11.334], [1.183, 1.844, 6.67], [1.139, 1.309, 10.706], [8.257, 5.348, 10.761], [7.77, 2.472, 12.456], [5.341, 3.475, 5.573], [5.456, 10.123, 9.434], [5.193, 4.03, 11.498], [3.704, 10.429, 7.348], [3.813, 7.754, 7.8], [5.591, 9.584, 12.017], [10.119, 6.834, 9.551], [9.352, 4.511, 7.238], [2.787, 3.875, 5.934], [10.218, 4.198, 12.803], [4.206, 8.718, 5.454], [7.758, 6.042, 15.114], [10.075, 9.615, 9.136], [4.548, 4.34, 12.907], [8.667, 3.746, 12.926], [7.158, 1.558, 13.616], [7.197, 1.58, 5.295], [7.033, 7.604, 11.425], [3.304, 4.296, 9.054], [5.688, 5.487, 10.928], [8.646, 0.603, 7.288], [4.001, 3.728, 10.39], [1.56, 3.396, 6.882], [2.054, 3.38, 8.427], [3.132, 7.411, 9.246], [0.441, 5.046, 13.964], [0.184, 8.315, 10.009], [2.803, 1.258, 10.8], [1.762, 8.226, 9.598], [7.62, 7.162, 7.593], [9.89, 1.242, 5.052], [4.726, 0.668, 8.378], [4.617, 9.466, 10.758], [3.171, 2.002, 12.183], [8.622, 8.436, 7.59], [0.177, 1.369, 12.052], [6.999, 6.82, 9.012], [3.669, 1.44, 9.4], [3.268, 8.412, 13.704], [9.582, 4.357, 8.834], [0.354, 4.46, 6.603], [0.534, 0.192, 13.077], [4.675, 0.869, 5.118], [4.265, 4.461, 6.287], [8.985, 1.466, 11.691], [3.661, 10.243, 5.723], [2.8, 5.827, 9.355], [8.454, 5.859, 7.009], [10.048, 8.62, 11.464], [5.608, 1.663, 7.455], [6.507, 2.988, 11.514], [6.298, 7.531, 6.706], [2.932, 2.435, 15.172], [6.66, 1.581, 23.946], [7.92, 8.254, 19.648], [5.222, 1.58, 22.42], [7.0, 10.346, 14.681], [10.478, 5.075, 22.416], [6.334, 10.329, 22.133], [9.105, 5.074, 23.884], [3.809, 6.835, 21.94], [10.472, 1.579, 22.417], [6.14, 8.373, 15.054], [5.22, 8.581, 22.426], [3.807, 10.333, 21.938], [7.808, 10.328, 23.518], [9.067, 3.32, 21.932], [6.199, 7.128, 19.694], [7.81, 6.827, 23.518], [7.811, 3.324, 23.516], [2.333, 4.082, 19.003], [10.413, 5.101, 20.306], [3.849, 8.585, 23.898], [0.103, 5.788, 16.11], [6.805, 10.459, 16.812], [9.06, 6.83, 21.933], [3.65, 10.293, 19.858], [9.231, 10.163, 19.883], [1.408, 8.58, 23.945], [7.723, 5.757, 19.118], [2.558, 6.83, 23.522], [6.114, 1.378, 18.25], [6.343, 3.328, 22.125], [10.301, 1.554, 20.231], [8.986, 10.408, 15.28], [3.978, 3.318, 19.823], [1.094, 3.327, 22.125], [6.666, 5.076, 23.946], [0.477, 3.337, 19.308], [8.973, 7.158, 15.229], [1.903, 5.052, 16.353], [2.559, 3.327, 23.519], [2.366, 9.112, 18.981], [0.084, 7.148, 17.763], [1.087, 6.829, 22.132], [5.104, 8.73, 20.324], [1.085, 10.33, 22.132], [9.526, 6.789, 19.584], [2.555, 10.331, 23.522], [9.101, 8.579, 23.888], [4.896, 0.05, 15.144], [5.135, 9.087, 16.648], [3.85, 1.58, 23.894], [3.816, 3.326, 21.936], [7.908, 4.547, 17.496], [6.335, 6.83, 22.134], [1.414, 5.077, 23.945], [10.472, 8.58, 22.418], [5.227, 5.077, 22.421], [10.159, 9.956, 18.075], [7.467, 2.65, 17.342], [10.386, 8.489, 20.325], [9.057, 10.33, 21.931], [5.065, 5.131, 20.079], [3.294, 8.007, 16.42], [6.661, 8.579, 23.948], [4.48, 0.1, 17.977], [7.821, 0.754, 19.073], [1.408, 1.583, 23.946], [9.871, 4.637, 17.878], [1.247, 8.889, 17.433], [6.677, 5.717, 16.364], [3.854, 5.078, 23.89], [9.101, 1.574, 23.891], [2.698, 1.567, 19.527], [3.58, 6.095, 14.69], [3.024, 0.352, 13.924], [5.213, 1.552, 20.176], [2.533, 1.739, 17.174], [3.204, 10.182, 11.117], [0.563, 2.786, 12.822], [5.465, 7.354, 13.186], [7.883, 9.549, 11.236], [0.45, 2.284, 17.583], [6.989, 6.006, 13.741], [8.782, 4.773, 15.615], [5.355, 7.448, 17.945], [7.982, 9.304, 13.24], [2.651, 4.001, 13.851], [4.01, 5.504, 17.115], [1.131, 7.595, 15.213], [4.733, 3.022, 17.931], [9.161, 1.078, 17.032], [9.952, 8.903, 13.99]]}, "structure_after_r2SCAN": {"cell_angstrom": [10.5, 10.5, 29.0], "elements": "Si O O Si Si Si Si O O Si Si O Si O O O O O O Si O O Si O O O O Si O Si O Si O O O O O O Si O O O Si O Si O Si Si O Si O Si Si O O Si O O O O O O O Si O Si O O O O O O O O O Hf Hf Hf O O O Hf O Hf O Hf O Hf Hf Hf O O O Hf O O Hf Hf O O Hf Hf O O O Hf O O Hf O O Hf O O O O O Hf Hf O O Hf O O Hf O O Hf Hf O O O O O O O O O O O Hf O O O O O Pr O Eu O O Eu Eu O O O O O Eu Pr O O Eu Eu", "tags": "00011000001101010111011001100101111101110100111110001101111001001010101012121222221222212211211211212121112211121121212211221222211121121121112211111111111111111111", "positions_angstrom": [[0.76, 0.581, 5.745], [4.452, 4.374, 7.911], [8.65, 3.185, 6.634], [3.117, 7.559, 14.9], [9.791, 5.388, 10.067], [4.683, 7.5, 6.445], [5.706, 1.906, 5.838], [0.191, 9.733, 6.452], [2.17, 0.05, 5.093], [8.631, 1.666, 6.045], [7.085, 6.342, 10.518], [4.294, 7.916, 10.361], [9.533, 9.768, 7.594], [2.1, 10.35, 16.021], [4.379, 6.017, 5.832], [0.252, 4.86, 11.253], [1.183, 1.844, 6.67], [1.232, 1.368, 10.621], [8.365, 5.439, 10.787], [7.944, 2.539, 12.385], [5.341, 3.475, 5.573], [5.491, 10.122, 9.384], [5.355, 4.032, 11.501], [3.704, 10.429, 7.348], [3.813, 7.754, 7.8], [5.686, 9.657, 11.973], [10.189, 6.86, 9.49], [9.352, 4.511, 7.238], [2.787, 3.875, 5.934], [10.388, 4.269, 12.752], [4.206, 8.718, 5.454], [8.105, 6.102, 15.117], [10.095, 9.622, 9.124], [4.814, 4.193, 12.966], [8.839, 3.793, 12.898], [7.303, 1.572, 13.483], [7.197, 1.58, 5.295], [7.165, 7.735, 11.256], [3.331, 4.287, 9.078], [5.807, 5.562, 11.076], [8.646, 0.603, 7.288], [4.141, 3.804, 10.387], [1.56, 3.396, 6.882], [2.054, 3.38, 8.427], [3.183, 7.402, 9.261], [0.611, 5.171, 13.863], [0.262, 8.329, 9.978], [2.876, 1.257, 10.754], [1.828, 8.252, 9.564], [7.62, 7.162, 7.593], [9.89, 1.242, 5.052], [4.726, 0.668, 8.378], [4.702, 9.461, 10.731], [3.292, 2.003, 12.1], [8.622, 8.436, 7.59], [0.362, 1.446, 12.022], [6.968, 6.686, 8.955], [3.721, 1.5, 9.363], [3.527, 8.49, 13.665], [9.582, 4.357, 8.834], [0.354, 4.46, 6.603], [0.799, 0.256, 12.997], [4.675, 0.869, 5.118], [4.265, 4.461, 6.287], [9.181, 1.535, 11.651], [3.661, 10.243, 5.723], [2.822, 5.824, 9.375], [8.454, 5.859, 7.009], [10.2, 8.642, 11.452], [5.608, 1.663, 7.455], [6.709, 3.034, 11.391], [6.298, 7.531, 6.706], [3.225, 2.383, 15.027], [7.266, 1.688, 23.777], [8.428, 8.38, 19.572], [5.828, 1.687, 22.251], [7.268, 10.421, 14.672], [11.083, 5.182, 22.247], [6.94, 10.436, 21.964], [9.711, 5.181, 23.715], [4.414, 6.942, 21.772], [11.078, 1.686, 22.248], [6.445, 8.451, 15.06], [5.826, 8.688, 22.257], [4.412, 10.44, 21.769], [8.413, 10.435, 23.349], [9.672, 3.427, 21.764], [6.69, 7.213, 19.57], [8.416, 6.935, 23.35], [8.417, 3.432, 23.347], [2.942, 4.259, 18.819], [11.002, 5.198, 20.138], [4.455, 8.692, 23.729], [0.492, 5.807, 16.06], [7.164, 10.465, 16.763], [9.666, 6.937, 21.765], [4.127, 10.434, 19.766], [9.68, 10.202, 19.737], [2.014, 8.687, 23.776], [8.26, 5.902, 19.003], [3.163, 6.937, 23.354], [6.63, 1.441, 18.139], [6.949, 3.435, 21.956], [10.854, 1.651, 20.072], [9.268, 10.588, 15.114], [4.529, 3.431, 19.682], [1.7, 3.434, 21.956], [7.272, 5.183, 23.777], [1.09, 3.398, 19.188], [9.29, 7.235, 15.31], [2.29, 5.032, 16.087], [3.165, 3.435, 23.35], [2.804, 9.372, 18.808], [0.576, 7.133, 17.713], [1.692, 6.937, 21.963], [5.628, 8.85, 20.159], [1.69, 10.438, 21.963], [10.034, 6.888, 19.551], [3.161, 10.438, 23.353], [9.707, 8.687, 23.72], [5.175, 0.123, 15.153], [5.476, 9.148, 16.648], [4.456, 1.687, 23.726], [4.421, 3.433, 21.768], [8.349, 4.583, 17.461], [6.941, 6.938, 21.966], [2.019, 5.184, 23.776], [11.077, 8.688, 22.249], [5.832, 5.184, 22.252], [10.554, 9.978, 17.914], [7.937, 2.701, 17.214], [10.935, 8.594, 20.171], [9.663, 10.438, 21.762], [5.659, 5.243, 19.941], [3.628, 8.05, 16.412], [7.267, 8.686, 23.779], [4.931, 0.22, 17.917], [8.334, 0.867, 18.946], [2.014, 1.69, 23.778], [10.325, 4.531, 17.745], [1.642, 8.916, 17.336], [7.018, 5.676, 16.337], [4.46, 5.186, 23.721], [9.706, 1.682, 23.722], [3.219, 1.757, 19.519], [4.033, 6.216, 14.642], [3.318, 0.366, 13.8], [5.75, 1.658, 20.041], [3.13, 1.649, 17.052], [3.278, 10.177, 11.04], [0.728, 2.856, 12.797], [5.747, 7.424, 13.176], [8.031, 9.721, 11.212], [1.098, 2.33, 17.492], [7.382, 6.114, 13.718], [9.148, 4.84, 15.582], [5.777, 7.483, 17.847], [8.148, 9.308, 13.232], [2.85, 4.121, 13.91], [4.507, 5.542, 17.019], [1.483, 7.576, 15.175], [5.279, 3.128, 17.796], [9.736, 1.245, 16.891], [10.234, 8.934, 13.949]]}, "notes_on_the_results": {"known_limit": "Where our DFT code holds a lanthanide's 4f shell in the core, it uses pslibrary's PAW files with an added f projector. That projector was set by agreement with VASP, so a repeat in VASP isn't wholly independent. "}, "run_times": ["melt and quench of 2 cells with the learned potential PET-MAD, 64 runs (164 atoms): 2,054 to 5,279 s each on 4 vCPUs (AMD EPYC, Intel Xeon).", "r²SCAN relaxation in VASP, 128 runs (164 atoms): 1,186 to 5,922 s each on 16 vCPUs (AMD EPYC, Intel Xeon).", "HSE06 single point in VASP, 4 runs (164 atoms): 1,214 to 2,394 s each on 16 vCPUs (AMD EPYC)."]}